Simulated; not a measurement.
{"material": "amorphous Ge₃₅Se₃₈Te₂₇", "family": "selector and phase-change alloys", "design": {"base": "Ge", "second": "Se", "second_percent": 38, "third": "Te", "third_percent": 27, "fourth": null, "fourth_percent": 0}, "nominal_atomic_percent": {"Ge": 35.0, "Se": 38.0, "Te": 27.0}, "method": "One cell of this glass, which learned potentials quenched from the melt and DFT then relaxed. One cell's values scatter about the glass's. The melts were cooled under a load, which was chosen to bring six trial glasses near their measured densities. So fast a quench leaves more disorder than a real glass has, and the composition may really crystallise or unmix. VASP then calculated the cells in r²SCAN+rVV10 at one k-point, without spin. A cell counts as relaxed if no force is over 0.15 eV/Å. A learned potential proposes how the ions follow a strain or a field, and directions in which it slides are pinned. That can leave one cell's modulus a fifth too high. The moduli are Voigt's averages, an upper bound. Neighbours are counted within 0.4 Å of the sum of their covalent radii but not across four-membered rings, and their means are over the atoms. The mean bond length averages each kind of bond's median. The formation energy is from the elements' crystals and molecules, whose runs had their own cutoff and k-meshes, with no correction. The electrons' responses are plain r²SCAN's. The spectrum is of independent electrons on a finer mesh, with the empty bands raised by HSE06's shift. Tauc's line is fitted where α is 100,000 to 400,000 per cm. The index is at 1550 nm, from that spectrum alone. The index leaves out the defects' absorption, below the Tauc gap or under 0.25 eV in r²SCAN. A nearly gapless cell's index can be a fifth from the others'.", "check_against_measurements": {"summary": "Against measurements on chalcogenide films and glasses, this method's mean error, and its root-mean-square error in a change, were: density 3% low and 4% (32 cases, and 1 with no value); Young's modulus 14% low and 20% (32 cases); index 7% high and 11% (18 cases); dielectric constant κ 4% high and 24% (8 cases, and 2 with no value); Tauc gap 22% low and 29% (27 cases). Over amorphous materials of all sorts, they were 1% high and 2% for 50 bond lengths, and 1% high and 13% for 53 coordination numbers. Between like materials the Tauc gap did no better than predicting no change. There were too few cases to judge dielectric constant κ. No formation energy or thermal conductivity was compared.", "properties": {"density": {"bar": "met", "least_change_taken_as_resolved": "10%"}, "Young's modulus": {"bar": "missed, with an error in a change of 20%, against a bar of 13% and 44% for predicting no change", "least_change_taken_as_resolved": "22%"}, "refractive index": {"bar": "missed, with an error in a change of 11%, against a bar of 3.5% and 22% for predicting no change", "least_change_taken_as_resolved": "13%"}, "mean bond length": {"bar": "missed, with an error in a change of 2.7% among films, against a bar of 2% and 22% for predicting no change", "least_change_taken_as_resolved": "4%"}, "mean coordination number": {"bar": "missed, with an error in a change of 13% (15% among films), against a bar of 10% and 69% for predicting no change", "least_change_taken_as_resolved": "17%"}}, "failed": {"Tauc gap, between like materials": "an error in a change of 29%, against a bar of 9% and 24% for predicting no change"}}, "atoms_in_the_cell": {"Ge": 35, "Se": 38, "Te": 27}, "density_g_per_cm3": 4.729, "youngs_modulus_gpa": 18.74, "mean_coordination": 2.7, "mean_bond_length_angstrom": 2.508, "formation_energy_ev_per_atom": -0.085, "static_dielectric_constant": 14.41, "refractive_index": 3.342, "tauc_gap_ev": 0.88, "bulk_modulus_gpa": 12.77, "shear_modulus_gpa": 7.464, "electronic_dielectric_constant": 9.557, "hse06_gap_between_levels_at_gamma_ev": 1.024, "failures": [], "structure_from_the_learned_potential": {"cubic_cell_side_angstrom": 14.586, "positions_angstrom": {"Ge": [[11.433, 6.454, 9.853], [7.743, 1.775, 10.327], [3.929, 1.717, 12.045], [10.047, 11.412, 9.097], [6.754, 4.416, 2.43], [0.051, 13.397, 4.909], [13.048, 11.135, 7.5], [0.579, 6.543, 8.429], [13.28, 12.759, 10.322], [5.704, 10.568, 9.634], [8.183, 7.518, 4.42], [2.038, 3.259, 1.392], [7.771, 4.523, 8.439], [8.288, 4.033, 5.877], [4.018, 2.624, 4.441], [3.503, 13.073, 4.565], [5.435, 10.5, 5.761], [3.561, 12.186, 12.799], [14.002, 2.057, 4.032], [8.86, 1.028, 7.485], [14.535, 2.72, 0.033], [5.827, 7.205, 8.055], [1.055, 3.618, 10.428], [7.516, 0.939, 3.772], [13.292, 4.995, 2.507], [10.748, 11.818, 13.411], [11.804, 0.266, 0.596], [0.854, 2.012, 6.203], [1.571, 9.326, 13.621], [13.854, 8.644, 1.802], [3.942, 4.265, 0.164], [4.525, 7.502, 13.258], [7.961, 7.775, 11.217], [1.078, 0.001, 11.461], [8.921, 14.307, 0.645]], "Se": [[12.712, 0.164, 4.838], [14.253, 8.011, 14.164], [13.884, 11.209, 5.315], [6.668, 1.828, 8.187], [4.94, 4.749, 3.931], [9.654, 6.082, 5.538], [11.81, 13.086, 8.148], [10.046, 1.672, 14.407], [1.18, 11.402, 12.618], [2.888, 3.263, 6.427], [2.517, 7.829, 12.026], [8.585, 3.034, 3.228], [12.221, 7.123, 2.719], [8.535, 3.956, 10.733], [6.837, 14.48, 1.735], [4.369, 8.607, 9.255], [8.562, 12.785, 13.411], [12.942, 4.477, 0.233], [10.569, 13.621, 2.199], [5.637, 1.061, 5.195], [7.291, 10.091, 11.451], [2.77, 1.354, 10.015], [13.881, 0.964, 1.533], [12.565, 13.291, 13.583], [10.247, 2.8, 6.783], [9.487, 0.253, 9.674], [12.144, 3.605, 4.055], [6.082, 3.268, 0.485], [3.514, 4.047, 12.41], [3.826, 6.536, 0.745], [12.7, 10.729, 1.982], [1.555, 14.277, 6.558], [5.352, 4.963, 8.377], [3.264, 11.211, 6.27], [3.027, 9.869, 0.898], [0.104, 11.07, 9.172], [2.374, 5.403, 9.304], [2.894, 1.438, 2.692]], "Te": [[13.819, 7.761, 10.396], [10.277, 7.237, 12.209], [8.163, 10.603, 2.128], [11.167, 9.37, 7.636], [5.614, 7.822, 5.477], [13.638, 5.127, 6.856], [7.178, 11.248, 7.564], [1.631, 8.4, 6.999], [10.76, 9.834, 0.594], [13.354, 5.184, 11.37], [9.386, 9.83, 4.458], [7.628, 6.834, 1.961], [1.247, 5.051, 3.073], [1.357, 8.65, 3.304], [8.809, 13.959, 5.424], [6.275, 6.015, 12.11], [14.0, 2.684, 8.365], [5.158, 9.955, 13.908], [5.469, 11.162, 3.291], [4.095, 12.493, 10.135], [6.36, 0.806, 12.289], [14.064, 7.883, 5.31], [11.65, 10.681, 11.263], [8.356, 7.39, 8.651], [13.796, 1.844, 12.282], [1.388, 12.66, 2.829], [2.649, 0.264, 13.764]]}}, "structure_relaxed_by_dft": {"cubic_cell_side_angstrom": 14.668, "positions_angstrom": {"Ge": [[11.505, 6.142, 10.035], [7.802, 1.798, 10.351], [3.906, 1.682, 12.121], [9.932, 10.788, 9.091], [6.803, 4.404, 2.437], [14.587, 13.51, 4.869], [12.952, 11.26, 7.468], [0.616, 6.557, 8.535], [12.716, 13.105, 10.192], [5.759, 10.601, 9.76], [8.228, 7.528, 4.417], [2.03, 3.309, 1.47], [7.842, 4.531, 8.428], [8.354, 4.014, 5.912], [4.116, 2.648, 4.479], [3.316, 13.248, 4.657], [5.495, 10.658, 5.769], [3.734, 12.294, 13.069], [14.182, 2.147, 3.955], [8.929, 1.051, 7.463], [14.576, 2.772, 0.13], [5.92, 7.275, 8.083], [1.091, 3.614, 10.519], [7.574, 0.908, 3.729], [13.458, 5.145, 2.607], [10.751, 11.803, 13.421], [11.813, 0.305, 0.364], [0.928, 2.026, 6.185], [1.752, 9.448, 13.85], [14.021, 8.821, 1.9], [3.925, 4.272, 0.172], [4.555, 7.512, 13.273], [8.018, 7.704, 11.269], [0.988, 14.618, 11.577], [8.913, 14.359, 0.535]], "Se": [[12.783, 0.327, 4.894], [14.54, 8.082, 14.402], [13.725, 11.35, 5.269], [6.745, 1.915, 8.187], [5.056, 4.781, 3.993], [9.688, 6.083, 5.554], [11.168, 12.79, 8.012], [9.977, 1.596, 14.197], [1.308, 11.557, 12.93], [3.038, 3.172, 6.514], [2.545, 8.013, 12.099], [8.654, 3.006, 3.184], [12.404, 7.293, 2.84], [8.65, 3.968, 10.747], [6.856, 14.549, 1.686], [4.449, 8.625, 9.338], [8.537, 12.746, 13.452], [13.092, 4.626, 0.334], [10.618, 13.773, 2.058], [5.703, 1.014, 5.163], [7.361, 10.02, 11.576], [2.712, 1.183, 10.126], [13.765, 0.985, 1.513], [12.578, 13.297, 13.525], [10.35, 2.802, 6.794], [9.508, 0.244, 9.67], [12.294, 3.737, 4.097], [6.109, 3.321, 0.462], [3.456, 4.001, 12.496], [3.786, 6.572, 0.676], [12.829, 10.9, 1.904], [1.553, 14.257, 6.489], [5.43, 5.014, 8.338], [3.309, 11.313, 6.31], [3.315, 9.833, 0.979], [14.53, 11.758, 9.11], [2.403, 5.457, 9.506], [2.96, 1.49, 2.746]], "Te": [[13.791, 7.623, 10.467], [10.335, 7.204, 12.283], [8.257, 10.7, 2.184], [11.481, 9.112, 7.558], [5.672, 7.958, 5.511], [13.89, 5.094, 6.895], [7.202, 11.362, 7.665], [1.527, 8.614, 7.275], [10.881, 9.89, 0.589], [13.51, 5.062, 11.599], [9.505, 9.794, 4.453], [7.705, 6.816, 1.949], [1.336, 5.171, 3.125], [1.332, 8.874, 3.567], [8.922, 14.047, 5.4], [6.27, 5.973, 12.123], [14.19, 2.624, 8.421], [5.367, 9.916, 13.944], [5.666, 11.469, 3.354], [4.254, 12.581, 10.344], [6.384, 0.86, 12.324], [14.133, 7.99, 5.486], [11.753, 10.734, 11.269], [8.468, 7.438, 8.68], [13.817, 1.912, 12.434], [1.258, 12.823, 2.784], [2.567, 0.232, 13.815]]}}, "run_times": ["melt and quench on a learned NEP in LAMMPS, and an anneal on PET-MAD-S 1.6, 6 runs (100 atoms): 723 to 1,490 s each on 4 vCPUs (AMD EPYC, Intel Xeon).", "r²SCAN+rVV10 relaxation in VASP, 6 runs (100 atoms): 671 to 1,259 s each on 16 vCPUs (AMD EPYC, Intel Xeon).", "r²SCAN response to a field in VASP, 4 runs (100 atoms): 1,283 to 2,781 s each on 16 vCPUs (AMD EPYC, Intel Xeon).", "r²SCAN+rVV10 force constants in VASP, 4 runs (100 atoms): 403 to 584 s each on 16 vCPUs (AMD EPYC, Intel Xeon).", "r²SCAN+rVV10 elastic constants in VASP, 6 runs (100 atoms): 819 to 1,271 s each on 16 vCPUs (AMD EPYC, Intel Xeon).", "HSE06 levels in VASP, 4 runs (100 atoms): 151 to 244 s each on 16 vCPUs (AMD EPYC, Intel Xeon).", "r²SCAN optical spectrum in VASP, 4 runs (100 atoms): 420 to 818 s each on 16 vCPUs (AMD EPYC, Intel Xeon)."]}